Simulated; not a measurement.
{"material": "amorphous Si₈₆Zn₁₄ oxide", "nominal_atomic_percent": {"O": 65.03, "Si": 30.07, "Zn": 4.9}, "how_its_cells_were_made": "The learned potential PET-MAD-S 1.6 cooled 6 melts of about 100 atoms (starting temperature 4200 to 4500 K) at 93 to 99 K/ps, with its pressure corrected to DFT's, to 45% of their starting temperature, and then to 300 K in a few ps. VASP, in r²SCAN+rVV10 without spin, then relaxed each glass's atoms and volume at 0 K. Springs kept the hot anions from pairing. So fast a quench leaves more disorder than a real glass has, and the composition may really crystallise or unmix.", "cell": "Number 3 of 6. One cell's values scatter about the glass's.", "atoms_in_the_cell": {"O": 65, "Si": 30, "Zn": 5}, "structure": {"method": "A learned potential's quench, last relaxed in r²SCAN+rVV10 by our DFT code.", "cubic_cell_side_angstrom": 11.302, "positions_angstrom": {"O": [[11.08, 3.66, 1.01], [7.32, 1.11, 3.43], [3.58, 2.48, 1.14], [2.16, 2.11, 10.34], [0.52, 1.16, 0.95], [2.77, 10.74, 8.39], [0.84, 1.1, 7.59], [7.42, 3.26, 1.9], [0.97, 8.23, 4.6], [2.59, 10.96, 11.03], [0.09, 5.11, 9.33], [10.17, 9.32, 10.34], [6.82, 8.06, 3.03], [0.29, 0.28, 9.93], [4.77, 2.77, 10.12], [6.19, 4.75, 8.39], [9.6, 1.85, 2.29], [4.15, 9.08, 9.94], [3.38, 5.09, 5.53], [8.41, 5.99, 8.69], [5.67, 11.11, 4.97], [0.15, 1.28, 4.68], [8.58, 7.35, 10.84], [1.64, 6.73, 0.12], [9.33, 5.02, 2.35], [2.17, 2.18, 3.37], [6.34, 7.66, 9.43], [2.4, 6.43, 9.04], [8.32, 3.24, 4.34], [5.73, 1.97, 7.88], [0.59, 5.86, 2.31], [10.69, 7.8, 1.05], [10.75, 10.15, 7.93], [3.0, 4.54, 10.88], [10.13, 7.81, 6.25], [9.6, 2.03, 10.94], [8.37, 4.66, 11.18], [1.44, 3.35, 5.67], [9.76, 7.77, 3.72], [8.59, 3.43, 8.84], [10.46, 10.12, 4.86], [11.26, 3.7, 3.62], [3.42, 0.83, 6.25], [1.17, 5.65, 6.96], [1.35, 10.53, 3.41], [4.31, 6.72, 10.89], [6.86, 5.76, 1.82], [8.41, 9.31, 1.21], [0.07, 7.65, 8.63], [1.51, 10.6, 5.96], [5.08, 6.15, 3.81], [7.22, 1.47, 9.97], [5.93, 8.57, 0.56], [6.18, 10.43, 2.33], [1.8, 8.25, 2.12], [3.48, 9.1, 4.01], [8.13, 4.56, 6.55], [4.18, 3.79, 3.29], [5.84, 4.02, 5.24], [8.7, 8.5, 8.46], [4.92, 0.2, 9.76], [9.53, 1.08, 8.52], [7.52, 5.83, 4.41], [4.62, 1.16, 3.09], [2.92, 3.74, 7.75]], "Si": [[7.93, 7.39, 9.35], [10.9, 4.61, 2.34], [2.21, 4.48, 6.53], [0.83, 7.2, 1.42], [6.88, 9.09, 1.76], [2.15, 0.25, 7.12], [7.43, 4.32, 5.14], [5.69, 1.57, 9.45], [1.95, 8.98, 3.55], [10.66, 8.47, 4.85], [10.28, 8.84, 8.74], [8.71, 2.0, 9.59], [0.94, 2.64, 4.33], [10.51, 2.13, 0.97], [3.36, 3.0, 10.94], [3.63, 2.39, 2.73], [4.55, 4.78, 4.49], [6.53, 6.5, 3.21], [9.48, 8.51, 0.26], [7.73, 4.62, 8.14], [0.86, 6.22, 8.47], [2.84, 6.12, 10.56], [1.41, 0.79, 10.93], [0.49, 11.0, 4.71], [5.2, 8.01, 10.54], [8.21, 2.35, 2.97], [5.96, 0.28, 3.43], [3.58, 10.57, 9.79], [10.97, 0.36, 8.46], [8.02, 4.71, 1.4]], "Zn": [[8.96, 6.83, 5.19], [9.87, 5.0, 10.23], [4.67, 3.88, 8.09], [5.37, 0.99, 6.4], [3.67, 10.63, 4.96]]}}, "density": {"method": "The volume that VASP's r²SCAN+rVV10 gave after the learned potential's quench.", "known_error": "It was 4% from the measured density (root mean square) in 45 oxide glasses and dense films.", "g_per_cm3": 2.54}, "thermal_conductivity": {"method": "Calculated by the harmonic theory of Allen and Feldman, in r²SCAN+rVV10 without spin, by our plane-wave PAW DFT code. That relaxed the cell's atoms again at its volume, to 0.003 eV/Å, and found its force constants by perturbation theory, at 500 eV and Γ. They were interpolated to 4×4×4 wavevectors, with the long-ranged forces of the Born charges. A mode's diffusivity sums its couplings to the others by the heat flux, and we gave that sum's delta function a Gaussian's standard deviation of 1.5 meV, which is four spacings of the lower half of the modes. The modes have Bose–Einstein statistics, and the structure is frozen at every temperature. Anharmonicity, the long free paths of sound waves, any electrons' heat and a film's interfaces are left out.", "known_error": "It usually reads low, and it failed its check on films. For about 55 bulk oxide glasses at room temperature, it gave a median 0.8 of the measured value, and 0.65 to 1.1 for eight in ten. About a quarter of those were measured as diffusivities, which we multiplied by our own heat capacities. For 19 oxide and nitride films the median was 0.8 too, but that range was 0.5 to 1.6, and it predicted the changes between one laboratory's films no better than assuming none. In–Zn and In–Ga–Zn oxides read 0.45 to 0.75, and no oxide of Hf or Zr could be checked. Other temperatures are nearly unchecked, and the cold values can be much lower still, as Si₃N₄'s was at 100 K.", "at_300_k_w_per_m_k": 0.903, "along_x_y_and_z_at_300_k_w_per_m_k": [0.981, 0.853, 0.873], "by_temperature_w_per_m_k": {"100 K": 0.46, "150 K": 0.632, "200 K": 0.752, "250 K": 0.838, "300 K": 0.903, "400 K": 0.991, "500 K": 1.05, "600 K": 1.08}}, "dielectric_response": {"method": "Perturbation theory in r²SCAN+rVV10 by our DFT code, on a shifted 2×2×2 mesh, with the ions' part from the harmonic modes at Γ. One soft mode can dominate that part in a cell.", "known_error": "These weren't themselves checked against measurements. In 356 oxide cells both constants were a median 2% above those of a method in VASP, whose static constant erred by about 25% against measured oxides. That one was 1.6 to 1.8 times too high for five of nine films with much La or Zr, and only 0.4 to 0.6 of the four highest measured constants, those of Nb₂O₅, SrTa₂O₆, LaLuO₃ and a bismuth borate.", "electronic_dielectric_constant": 2.28, "static_dielectric_constant": 4.53, "mean_born_charges_e": {"O": -1.63, "Si": 3.23, "Zn": 1.77}}, "run_times": ["r²SCAN+rVV10 relaxation, perturbation theory with a field and Allen–Feldman sums in our DFT code (100 atoms): 418 s on 16 vCPUs (AMD EPYC)."]}